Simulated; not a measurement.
{"formula": "ZnWO4", "space_group": "P2/c", "property": "the thermal expansion, the Grüneisen parameter, and the volume and bulk modulus when warm", "method": {"name": "quasi-harmonic phonons, starting from the crystal as relaxed in r²SCAN", "program": "The DFT code; the learned potential PET-OMAD; the learned potential PET-MAD; the learned potential PET-OMat", "settings": {"functional": "PBEsol", "axes": false}, "run_in": "PBEsol", "by_quantity": ["bulk modulus: PBEsol, Reuss's bound at 300 K, on the crystal relaxed again in that", "Grüneisen parameter: PBEsol, quasi-harmonic to first order, at 300 K, on the crystal relaxed again in that", "heat capacity: PBEsol, quasi-harmonic to first order, at constant pressure, with the electrons' part, if any, at 300 K, on the crystal relaxed again in that", "linear thermal expansion: PBEsol, quasi-harmonic to first order, at 300 K, on the crystal relaxed again in that; a mean over directions", "mean linear thermal expansion: PBEsol, quasi-harmonic to first order, on the crystal relaxed again in that; a mean over directions"], "in_general": "Phonons at a few wavevectors are calculated with the crystal pulled and pushed, after relaxing it in the chosen functional. Grüneisen's relation gives the expansion, at the volume of 0 K. Further anharmonicity and magnetic disorder are left out. For 50 simple crystals at 300 K, PBEsol and r²SCAN were typically 5–10% off measurement, and one time in ten a quarter off (Adachi, 2009; Corruccini and Gniewek, 1961; others). The DFT code gives the forces and stresses. Our own scripts take the compliance and the phonons by finite differences, and sum over the modes. Learned potentials, on structures that they relaxed, usually guide the choice of wavevectors and swelling.", "caveats": ["Learned potentials only chose its wavevectors and screened its stability.", "Here the full approximation takes each frequency as a straight line in the strain. In our test on seven cubic crystals, a fifth to a third of its rise over the first-order value came from that simplification.", "This first-order formula was chosen here over the full quasi-harmonic one because it matched measured expansions better, and this crystal may have been among those compared."]}, "caution": "Some of these results are doubtful; see the notes after them.", "structure": {"cell": {"a": 4.675, "b": 5.725, "c": 4.912, "beta": 90.57}, "sites": [["Zn", "2e", 0, 0.1797, 0.25], ["W", "2f", 0.5, 0.683, 0.25], ["O", "4g", 0.2438, 0.124, 0.5969], ["O", "4g", 0.2832, 0.394, 0.0635]], "relaxed_in": "r²SCAN", "starting_structure": "a measured one from the Crystallography Open Database"}, "values": {"mean_linear_thermal_expansion_at_300_K_by_PBEsol_in_10⁻⁶/K": 9.2, "mean_linear_thermal_expansion_from_300_to_1000_K_by_PBEsol_in_10⁻⁶/K": 10.4, "mean_Grüneisen_parameter_at_300_K_by_PBEsol": 1.43, "thermal_pressure_coefficient_at_300_K_by_PBEsol_in_MPa/K": 4.07, "Reuss_bulk_modulus_at_300_K_by_PBEsol_in_GPa": "143.3 (and 154.8 at 0 K without vibrations)", "heat_capacity_at_constant_pressure_at_300_K_by_PBEsol_in_J/(K·mol_of_atoms)": 19.1, "volume_at_300_K_with_vibrations_by_PBEsol_in_Å³_per_atom": "11.03 (and 10.90 without them)", "mean_linear_thermal_expansion_at_300_K_in_the_full_quasi-harmonic_approximation_by_PBEsol_in_10⁻⁶/K": 9.8, "share_of_the_positive_part_of_the_expansion_at_300_K_that_modes_with_a_negative_Grüneisen_parameter_cancel_by_PBEsol_in_%": 0}, "notes_on_the_results": {"notes": ["Thermal expansion, quasi-harmonic to first order, in the DFT code with PBEsol, after relaxing the crystal again in that method, to 10.90 Å³ per atom. The phonons are frozen waves at one special wavevector, in a supercell of 24 atoms, with the crystal pulled and pushed by up to 0.8%. The wavevectors were chosen by the learned potentials PET-OMAD and PET-MAD, which give 8.6 and 9.7 × 10⁻⁶/K for the mean coefficient, on structures that the potentials relaxed and DFT didn't. In our tests such a set typically missed a denser one's mean coefficient by 1%, and one time in ten by 4%.", "At 300 K the mean linear coefficient is 9.2 × 10⁻⁶/K. The mean coefficient is 5.1 at 100 K, 7.9 at 200 K, 9.8 at 400 K, 10.2 at 500 K, 10.6 at 700 K, 10.8 at 1000 K and 10.9 at 1300 K, and averages 10.4 from 300 to 1000 K. The modes and the stiffness are kept as at 0 K, so a real crystal's coefficient usually rises further when hot.", "At 300 K the coefficient is the mean Grüneisen parameter, 1.43, times the heat capacity, 2.85 J/(K cm³), over three times the bulk modulus, 148.4 GPa by Reuss's bound, all at the volume that zero-point motion gives at 0 K. The first two multiply to the thermal pressure coefficient, by which the pressure rises at fixed volume: 4.07 MPa/K. The full quasi-harmonic approximation, which lets the crystal soften as it swells, gives 9.8 × 10⁻⁶/K, and in insulators tends to overshoot. Here the full approximation takes each frequency as a straight line in the strain. In our test on seven cubic crystals, a fifth to a third of its rise over the first-order value came from that simplification.", "The lowest third of the modes, at 141 cm⁻¹ on average and with 46% of their kinetic energy on Zn, have a Grüneisen parameter of 2.25, and add 6.1 × 10⁻⁶/K to the mean coefficient. For the middle third (315 cm⁻¹, 91% on O) those are 0.70 and 1.6, and for the highest (653 cm⁻¹, 95% on O) 1.03 and 1.4. In our test, a finer set of wavevectors typically moved such a parameter by under 0.1, but by up to 0.4, and a frequency by up to 6%. No mode at these wavevectors has a negative Grüneisen parameter.", "Zero-point motion changes the static crystal's volume by +0.67%, and warming to 300 K by a further +0.53%, which makes 11.03 Å³ per atom. That takes the bulk modulus from the static crystal's 154.8 GPa to 143.3. The heat capacity at 300 K is 18.8 J/(K·mol of atoms) at constant volume, and 19.1 at constant pressure.", "The calculated modes' frequencies follow, in cm⁻¹ at the volume of 0 K, with each one's Grüneisen parameter under an even pressure in brackets. At q = (0, 1/2, 1/2): 2 × 92 (0.72), 2 × 103 (3.98), 2 × 126 (3.20), 2 × 152 (1.74), 2 × 181 (2.64), 2 × 191 (1.21), 2 × 250 (0.33), 2 × 254 (0.18), 2 × 280 (1.60), 2 × 346 (0.61), 2 × 364 (0.47), 2 × 393 (1.08), 2 × 444 (1.59), 2 × 520 (1.01), 2 × 639 (0.82), 2 × 678 (0.90), 2 × 768 (0.69), 2 × 867 (0.66). Here q is in the reciprocal axes of the conventional cell.", "In DFT the crystal is stable at the wavevectors that were calculated, near the volume that zero-point motion gives it, and hasn't been tested elsewhere. It is stable throughout the zone in the learned potentials PET-OMAD, PET-MAD and PET-OMat, on structures that the potentials relaxed and DFT didn't. Left out are defects, melting and other changes of phase, and any anharmonicity beyond the modes' shift with strain."], "on_the_method": {"caveats": ["The wavevectors were chosen by the learned potentials PET-OMAD and PET-MAD, which give 8.6 and 9.7 × 10⁻⁶/K for the mean coefficient, on structures that the potentials relaxed and DFT didn't. In our tests such a set typically missed a denser one's mean coefficient by 1%, and one time in ten by 4%.", "For the middle third (315 cm⁻¹, 91% on O) those are 0.70 and 1.6, and for the highest (653 cm⁻¹, 95% on O) 1.03 and 1.4. In our test, a finer set of wavevectors typically moved such a parameter by under 0.1, but by up to 0.4, and a frequency by up to 6%."]}}, "run_times": {"this_calculation": ["PBEsol single point, 48 runs: from 3 s (12 atoms, 72 k-points) to 48 s (24 atoms, 54 k-points) on 4 vCPUs (Intel Xeon), summing to 16 min.", "PBEsol relaxation (12 atoms, 72 k-points, 8 steps): 18 s on 4 vCPUs (Intel Xeon).", "The learned potential PET-OMAD, relaxation, and quasi-harmonic phonons in supercells (12-atom unit cell): 88 s on 4 vCPUs (AMD EPYC).", "The learned potential PET-MAD, relaxation, and quasi-harmonic phonons in supercells (12-atom unit cell): 2.0 min on 4 vCPUs (AMD EPYC).", "The learned potential PET-OMat, relaxation, and quasi-harmonic phonons in supercells (12-atom unit cell): 88 s on 4 vCPUs (AMD EPYC).", "Together these used 85 vCPU-minutes."]}}